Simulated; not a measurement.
{"formula": "Zr3PdN", "space_group": "Cmcm", "property": "relaxed structure and formation energy", "method": {"name": "r²SCAN", "program": "dft", "known_error": "On compounds other than oxides and halides in our tests, it missed measured formation enthalpies by 0.06 eV per atom and volumes by 1.6% on average. Its competing phases and elements may have used one too. Put on one zero, their energies agreed within 0.13 meV per atom in nine of ten, but about one magnetic run in fifty ended in another state."}, "notes": ["A learned potential took the relaxation's first steps, and DFT finished it. No distortion of lower symmetry was looked for, except any that an order of spins or orbitals brings, so the crystal may be unstable against one.", "The hull is built from a list of measured and predicted phases of these elements, in the same method. Most of those were relaxed by a learned potential and then loosely by DFT, which in a few left the potential's cell as it was.", "In our tests the cohesive energies of 22 transition metals missed by 0.4 eV per atom on average, and a compound carries its elements' errors in proportion.", "The states at the Fermi level are averaged over about 0.1 eV.", "A label such as Zr1 counts that element's sites, in the structure's order.", "Our list of phases has no other structure of this formula, so none was compared."], "structure": {"cell": {"a": 3.336, "b": 11.466, "c": 8.952}, "sites": [["Zr", "4c", 0, 0.0548, 0.25], ["Zr", "8f", 0, 0.373, 0.0556], ["Pd", "4c", 0, 0.7509, 0.25], ["N", "4a", 0, 0, 0]], "relaxed_in": "r²SCAN", "before_relaxation": {"source": "a calculated one from the Alexandria database", "space_group": "Cmcm", "cell": {"a": 3.353, "b": 11.51, "c": 9.001}, "sites": [["Zr", "4c", 0, 0.0532, 0.25], ["Zr", "8f", 0, 0.3725, 0.0542], ["Pd", "4c", 0, 0.7503, 0.25], ["N", "4a", 0, 0, 0]]}}, "values": {"formation_energy_eV_per_atom": -1.146, "energy_above_hull_meV_per_atom": 0, "cohesive_energy_eV_per_atom": 6.34, "band_gap_eV": 0.0, "states_at_fermi_level_per_eV_per_atom": 0.51, "unenhanced_sommerfeld_coefficient_mJ_per_K2_per_mol_of_atoms": 1.2, "density_g_per_cm3": 7.64, "volume_Å3_per_atom": 17.12, "magnetic_order": "none", "dimensions_of_bonding": 3, "is_polar": false, "nearest_neighbours_Å": {"Zr–N": 2.27, "Zr–Pd": 2.79}, "neighbours": {"Zr1": "2 N at 2.32 Å (149° apart), 2 Pd at 2.80 Å and 10 Zr (4 at 3.19, 4 at 3.31 and 2 at 3.34 Å)", "Zr2": "2 N at 2.27 Å (95° apart), 3 Pd (2 at 2.79 and 1 at 3.08 Å) and 10 Zr at 3.08 to 3.48 Å", "Pd": "8 Zr (4 at 2.79, 2 at 2.80 and 2 at 3.08 Å)", "N": "6 Zr (4 at 2.27 and 2 at 2.32 Å) [NZr₆ octahedron, angles 85 to 95°]"}, "shortest_distances_of_other_pairs_Å": {"Pd–Pd": 3.34}, "lowest_mixture_of_other_formulas": [{"formula": "Zr4Pd2N", "space_group": "Fd-3m", "share_of_atoms": 0.7, "formation_energy_eV_per_atom": -1.012, "structure_is_from": "the Materials Project"}, {"formula": "Zr2N", "space_group": "P4_2/mnm", "share_of_atoms": 0.3, "formation_energy_eV_per_atom": -1.38, "structure_is_from": "the Materials Project"}], "energy_above_that_mixture_meV_per_atom": -23}, "notes_on_the_results": {"notes": ["The formation energy is relative to ω-Zr (lower in r²SCAN than its usual form), fcc Pd (ferromagnetic in r²SCAN, unlike the real metal; the moments lower it by about 10 meV per atom) and N₂ molecules.", "The relaxed crystal is itself among the listed phases, one from Alexandria.", "No lower state came from starting with parallel or opposed spins."]}, "run_times": {"relaxation_and_ground_state": ["The learned potential PET-MAD, first guess at the structure, which DFT may not use (10 atoms): 16 s on 4 vCPUs (AMD EPYC).", "r²SCAN single point, 9 runs (10 atoms): from 12 s (192 k-points, light settings) to 40 s (180 k-points, spin-polarised, light settings) on 4 vCPUs (AMD EPYC), summing to 3.4 min.", "r²SCAN single point, 3 runs (spin-polarised, light settings): from 11 s (10 atoms, 180 k-points) to 22 s (20 atoms, 96 k-points) on 16 vCPUs (AMD EPYC), summing to 49 s.", "r²SCAN relaxation (10 atoms, 288 k-points, 6 steps): 13 s on 16 vCPUs (AMD EPYC).", "r²SCAN single point with band energies (10 atoms, 288 k-points, bands at 242 k-points): 21 s on 16 vCPUs (AMD EPYC).", "Together these used 37 vCPU-minutes."]}}